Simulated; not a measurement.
{"formula": "CuNi4InSe8", "space_group": "F-43m", "property": "Bader charges", "method": {"name": "r²SCAN, with Bader's analysis of the density", "program": "our DFT code", "known_error": "In our tests on over 100 crystals, our DFT code's and VASP's mean charges of an element differed by 0.01 e in the median, and by about 0.3 e at most, in perchlorates, where our DFT code's match a calculation with all the electrons."}, "notes": ["Sites are numbered by element in the order of the structure's list, and are given only where an element's atoms differ by 0.05 e or more.", "A Bader charge is not an oxidation state: in a salt it's usually smaller, and in an alloy it also counts how the atoms share the space.", "Our own script averages the atoms' charges, and gives any maximum of the density on a bond between two like atoms of a non-metal or metalloid to those atoms.", "Electrons between the atoms, as in an electride, count as an atom's unless the density has a maximum there.", "The remaining notes are on the crystal's structure and ground state.", "Without a U, r²SCAN can turn an insulating sulfide or selenide with moments into a metal, as r²SCAN did GaV₄S₈ in our tests, though most such metals had no gap in HSE06 either.", "r²SCAN can give a metal moments that are too large, or that the real one lacks, and can choose the wrong order."], "caution": "The crystal's structure or ground state is in some doubt; see the notes after the results.", "structure": {"cell": {"a": 10.366}, "sites": [["Cu", "4a", 0, 0, 0], ["Ni", "16e", 0.6278, 0.6278, 0.6278], ["In", "4c", 0.25, 0.25, 0.25], ["Se", "16e", 0.3918, 0.3918, 0.3918], ["Se", "16e", 0.8644, 0.8644, 0.8644]], "relaxed_in": "r²SCAN", "starting_structure": "a calculated one from the Open Quantum Materials Database"}, "values": {"mean_charges_e": {"Cu": 0.46, "Ni": 0.63, "In": 1.08, "Se": -0.51}, "charges_of_unlike_sites_e": {"Se1": -0.54, "Se2": -0.47}, "mean_basin_volumes_Å3": {"Cu": 15.9, "Ni": 11.0, "In": 20.3, "Se": 24.8}}, "ground_state": {"method": "r²SCAN", "program": "our DFT code", "energy_above_hull_meV_per_atom": 51, "magnetic_order": "ferromagnetic"}, "notes_on_the_results": {"notes": ["The remaining notes are on the crystal's structure and ground state.", "The Ni ions lie on a symmetry axis and, by a rough count from the net moment, may have their d level partly filled, and no run started from a Jahn–Teller distortion that alternates from ion to ion. So r²SCAN could have missed a gap that needs such a distortion, or an order of the orbitals or charges."]}, "run_times": {"this_property": ["Our DFT code, r²SCAN single point with Bader charges (14 atoms, 432 k-points, spin-polarised): 74 s on 16 vCPUs (Intel Xeon)."]}}